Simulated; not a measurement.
{"material": "amorphous SiO₂/largely crystalline HfO₂ with an oxide layer of Li, at 10.9×10¹⁴ cations/cm²", "family": "thinner and thicker dipole layers between amorphous silica and largely crystalline hafnia", "design": {"dopant": "Li", "codopant": null, "share": 50, "cations": 12}, "added_cations_1e14_per_cm2": {"Li": 10.88}, "method": "Learned potentials made this structure. NEP89 quenched the two films, and PET-MAD relaxed them, and then, with every mass set to 25 u, melted the middle of the stack at 5000 K, held it at 3200 K for 4.5 ps, cooled it to 1400 K in 9 ps and then to 100 K, and relaxed it. r²SCAN at 500 eV (PAW, Γ point, dipole correction) then relaxed it for up to 12 steps, towards 0.12 eV/Å. Atoms tagged 0 stayed where the potentials put them, and those tagged 2 moved as one body. The undoped stacks' and crystalline oxides' values were calculated beforehand in the DFT code, with the same PAW files. A threshold shift is the vacuum step of a blank, which is the same stack with a layer of HfO₂, less this stack's. The blank's layer has as many cations as this one. What HSE06 adds to the blank is taken from a blank with eight. No cell was tested for whether bonds still join the silica to the hafnia.", "check_against_measurements": "At this dose the method failed its check. With La, Al and Y, mean shifts from the blank were 0.37 V off, where predicting no shift gives 0.29, though the three came out in the measured order. From the stack with no layer, which wasn't the check's zero, they were 0.20 V off. The measured values were interpolated or scaled from other doses, and the other elements and quantities are unchecked at this one. No measured shift was compared for Li.", "limits": "There is no silicon channel, gate metal or fixed charge, and the layer was put at the interface by hand. The potentials have no explicit long-range electrostatics. PET-MAD's energies favour large dipoles more than r²SCAN's do, so it probably exaggerates differences between layers. The slab's free faces can set its gap. The melt's height is fixed by an assumed volume for each oxide, which the added thickness mostly repeats.", "note": "This is one small glass. Its step scatters from glass to glass by 0.6 to 1.2 V, depending on the layer, so only the mean of many is a prediction. A state's shares are as the DFT code divides it among the atoms, and another division would give other shares.", "zero_of_the_shifts": "The blank only adds HfO₂ to HfO₂, which should shift nothing, yet its vacuum step lies 0.41 ± 0.05 V from that of the stack with no layer, for an unknown cause. So the zero of these shifts is unsure by about that much, and those from the blank were mostly more negative than the measured ones.", "threshold_shift_of_all_cells_V": {"mean": -1.073, "standard_error": 0.085, "cells": 125, "mean_from_the_stack_with_no_layer": -0.671}, "r2SCAN": {"vacuum_step_hafnia_less_silica_eV": -0.466, "slab_gap_eV": 4.171, "highest_filled_state_shares": {"O": 0.94, "Si": 0.0, "Hf": 0.05, "Li": 0.01}, "lowest_empty_state_shares": {"O": 0.41, "Si": 0.01, "Hf": 0.57, "Li": 0.01}, "threshold_shift_V": -0.972, "largest_force_left_eV_per_angstrom": 0.119, "dopants": {"Li": {"effective_coordination_number": 3.03, "oxygen_bond_angstrom": 1.949, "share_of_its_oxygens_on_Si": 0.56, "share_of_its_oxygens_on_Hf": 0.66}}, "Si_O_Si_bridges": 41, "oxygens_on_one_Si": 14, "O_O_bonds": 0}, "structure_from_the_learned_potentials": {"cell_angstrom": [10.5, 10.5, 28.0], "elements": "O Si Si O O Si Si O O Si O O O O O O Si Si O O O O O Si O O O O O Si O O Si Si Si O O O O O Si O Si O O Si O Si O O O O O O Si Si Si O Si O Si O O O O O Si Si Si O O O O O Hf O O O O O Hf O Hf O Hf O O O O Hf O O O O O Hf O Hf Hf O Hf O O Hf Hf O O O O Hf O O Hf O O Hf Hf O Hf Hf O Hf Hf O O O Hf O O O O Hf O Hf O O Hf Hf O O O O O O Li O Li Li Li Li O O Li Li Li Li Li Li O O O Li", "tags": "100010010110110111110011000011111010011100101100100110011100101100100111222212212121221211222221122221211212112212211212111111212112211222111111111111111111111111", "positions_angstrom": [[1.949, 2.847, 10.926], [0.858, 0.258, 6.583], [0.683, 7.931, 6.235], [0.767, 7.976, 7.865], [7.706, 6.936, 14.623], [5.648, 7.048, 6.489], [1.409, 3.101, 6.648], [3.437, 8.339, 12.28], [6.904, 7.275, 5.437], [4.921, 1.513, 10.584], [1.86, 10.165, 14.584], [8.52, 2.298, 8.11], [10.243, 7.786, 14.644], [5.218, 4.024, 14.33], [2.857, 6.079, 7.954], [4.89, 0.151, 11.443], [2.242, 7.93, 11.265], [3.908, 5.018, 14.277], [8.225, 6.371, 9.043], [2.001, 9.095, 10.113], [10.346, 3.455, 6.389], [1.143, 9.414, 5.701], [2.992, 4.419, 13.029], [8.38, 8.016, 9.649], [4.306, 6.373, 5.833], [8.108, 4.556, 6.889], [7.948, 8.412, 7.522], [8.141, 2.042, 5.637], [8.533, 7.775, 11.202], [7.666, 2.55, 9.514], [10.217, 3.247, 12.919], [0.835, 5.249, 9.835], [4.742, 7.546, 12.835], [8.178, 8.204, 5.901], [5.53, 10.426, 12.948], [1.36, 10.481, 8.105], [1.685, 6.778, 5.707], [3.771, 1.682, 9.43], [6.942, 8.98, 9.514], [4.458, 0.576, 14.018], [8.206, 0.493, 6.191], [6.148, 6.028, 7.637], [9.161, 4.353, 13.393], [6.993, 0.261, 7.285], [0.855, 7.614, 11.898], [2.863, 0.874, 14.383], [1.627, 2.932, 8.235], [8.802, 3.104, 6.714], [9.807, 9.034, 9.489], [5.395, 8.51, 7.219], [6.852, 3.969, 9.14], [8.651, 2.454, 10.783], [2.999, 6.714, 10.418], [9.749, 0.4, 6.705], [2.838, 5.842, 6.36], [2.696, 2.902, 9.452], [9.257, 6.581, 14.332], [9.263, 5.872, 12.772], [6.639, 9.308, 7.954], [1.596, 1.596, 6.015], [2.938, 2.994, 12.242], [2.412, 4.269, 6.075], [5.701, 8.831, 13.285], [6.361, 1.628, 9.87], [9.667, 7.594, 5.711], [8.064, 9.692, 5.196], [2.315, 5.612, 9.428], [0.899, 9.18, 8.956], [7.376, 5.182, 8.206], [5.58, 6.575, 11.893], [2.37, 1.826, 13.162], [3.425, 4.347, 9.562], [4.556, 6.582, 20.993], [4.226, 8.331, 22.804], [3.078, 10.082, 22.378], [7.035, 4.832, 22.757], [0.359, 4.929, 19.154], [9.479, 8.335, 22.801], [7.078, 10.085, 20.798], [7.026, 2.975, 16.395], [0.414, 1.332, 21.271], [7.408, 9.849, 17.704], [5.671, 4.831, 21.279], [8.257, 9.648, 15.313], [3.081, 3.082, 22.375], [1.783, 4.837, 22.754], [6.206, 6.12, 16.972], [7.084, 6.576, 20.796], [5.83, 0.777, 16.361], [7.865, 0.906, 16.43], [4.554, 3.082, 20.985], [4.552, 10.085, 20.993], [9.805, 6.586, 20.988], [1.781, 1.332, 22.744], [9.478, 4.837, 22.804], [5.322, 9.883, 18.126], [3.24, 10.037, 17.92], [8.334, 6.582, 22.381], [5.669, 1.334, 21.282], [9.476, 1.328, 22.799], [8.332, 3.083, 22.386], [9.853, 10.456, 12.867], [1.828, 3.086, 20.791], [6.639, 3.058, 18.492], [5.047, 2.476, 15.757], [7.084, 3.083, 20.8], [6.889, 0.797, 13.033], [9.804, 3.086, 20.996], [2.934, 7.006, 17.355], [7.223, 8.182, 16.256], [9.798, 10.082, 20.983], [7.037, 8.332, 22.75], [1.639, 6.43, 18.758], [1.828, 10.079, 20.791], [1.833, 6.582, 20.791], [10.003, 3.137, 18.511], [10.298, 9.836, 14.816], [4.223, 1.337, 22.804], [8.756, 1.587, 12.854], [3.08, 6.581, 22.379], [3.077, 1.878, 15.648], [4.303, 5.486, 17.477], [1.338, 10.138, 18.409], [8.261, 4.444, 18.552], [0.781, 8.302, 19.1], [5.317, 8.691, 16.484], [0.419, 4.836, 21.277], [0.422, 3.218, 16.892], [1.785, 8.334, 22.748], [3.289, 4.803, 15.759], [5.742, 1.312, 19.144], [8.332, 10.081, 22.38], [7.034, 1.336, 22.759], [7.326, 6.264, 18.709], [8.457, 7.356, 17.588], [4.225, 4.828, 22.798], [0.418, 8.336, 21.273], [5.666, 8.333, 21.279], [4.705, 3.343, 17.488], [8.403, 1.797, 18.242], [5.757, 4.864, 19.171], [4.223, 6.608, 14.108], [0.523, 1.381, 19.157], [4.509, 2.718, 11.689], [2.151, 3.345, 16.377], [9.442, 4.992, 14.936], [7.327, 7.175, 12.386], [0.109, 3.598, 10.819], [4.85, 6.078, 10.304], [3.451, 8.518, 16.33], [3.049, 5.009, 18.92], [9.215, 1.467, 14.911], [10.16, 6.455, 11.138], [6.064, 3.819, 12.685], [7.239, 4.799, 15.563], [8.21, 10.444, 19.284], [3.259, 3.27, 19.452], [9.971, 8.919, 11.696], [7.763, 3.582, 13.329], [0.225, 10.161, 16.792], [5.787, 8.201, 19.166], [10.221, 3.019, 15.281]]}, "structure_after_r2SCAN": {"cell_angstrom": [10.5, 10.5, 28.0], "elements": "O Si Si O O Si Si O O Si O O O O O O Si Si O O O O O Si O O O O O Si O O Si Si Si O O O O O Si O Si O O Si O Si O O O O O O Si Si Si O Si O Si O O O O O Si Si Si O O O O O Hf O O O O O Hf O Hf O Hf O O O O Hf O O O O O Hf O Hf Hf O Hf O O Hf Hf O O O O Hf O O Hf O O Hf Hf O Hf Hf O Hf Hf O O O Hf O O O O Hf O Hf O O Hf Hf O O O O O O Li O Li Li Li Li O O Li Li Li Li Li Li O O O Li", "tags": "100010010110110111110011000011111010011100101100100110011100101100100111222212212121221211222221122221211212112212211212111111212112211222111111111111111111111111", "positions_angstrom": [[1.962, 2.751, 10.877], [0.858, 0.258, 6.583], [0.683, 7.931, 6.235], [0.767, 7.976, 7.865], [7.706, 6.795, 14.54], [5.648, 7.048, 6.489], [1.409, 3.101, 6.648], [3.448, 8.225, 12.252], [6.904, 7.275, 5.437], [4.932, 1.422, 10.526], [1.872, 9.977, 14.518], [8.52, 2.298, 8.11], [10.261, 7.624, 14.586], [5.203, 3.867, 14.24], [2.857, 6.079, 7.954], [4.926, 0.024, 11.327], [2.245, 7.857, 11.234], [3.898, 4.861, 14.216], [8.244, 6.366, 9.008], [2.016, 9.041, 10.094], [10.346, 3.455, 6.389], [1.143, 9.414, 5.701], [2.954, 4.261, 12.988], [8.383, 7.994, 9.636], [4.306, 6.373, 5.833], [8.108, 4.556, 6.889], [7.948, 8.412, 7.522], [8.141, 2.042, 5.637], [8.538, 7.708, 11.18], [7.666, 2.542, 9.506], [10.236, 3.106, 12.898], [0.834, 5.166, 9.808], [4.752, 7.392, 12.762], [8.178, 8.204, 5.901], [5.548, 10.263, 12.84], [1.36, 10.481, 8.105], [1.685, 6.778, 5.707], [3.79, 1.621, 9.363], [6.952, 8.973, 9.509], [4.455, 0.362, 13.908], [8.206, 0.493, 6.191], [6.148, 6.028, 7.637], [9.162, 4.21, 13.34], [6.993, 0.261, 7.285], [0.847, 7.534, 11.84], [2.877, 0.682, 14.297], [1.627, 2.932, 8.235], [8.802, 3.104, 6.714], [9.803, 9.028, 9.484], [5.395, 8.51, 7.219], [6.852, 3.969, 9.14], [8.665, 2.405, 10.753], [2.994, 6.638, 10.397], [9.749, 0.4, 6.705], [2.838, 5.842, 6.36], [2.722, 2.846, 9.423], [9.256, 6.436, 14.271], [9.268, 5.726, 12.708], [6.639, 9.308, 7.954], [1.596, 1.596, 6.015], [2.935, 2.837, 12.206], [2.412, 4.269, 6.075], [5.748, 8.668, 13.156], [6.367, 1.604, 9.821], [9.667, 7.594, 5.711], [8.064, 9.692, 5.196], [2.309, 5.548, 9.407], [0.899, 9.18, 8.956], [7.376, 5.182, 8.206], [5.584, 6.42, 11.808], [2.377, 1.614, 13.056], [3.438, 4.295, 9.529], [4.54, 6.412, 20.903], [4.21, 8.162, 22.714], [3.061, 9.912, 22.288], [7.019, 4.662, 22.667], [0.336, 4.762, 19.067], [9.463, 8.165, 22.711], [7.061, 9.916, 20.708], [7.023, 2.818, 16.302], [0.398, 1.162, 21.181], [7.386, 9.685, 17.619], [5.654, 4.662, 21.189], [8.271, 9.479, 15.249], [3.064, 2.912, 22.285], [1.766, 4.668, 22.664], [6.199, 5.974, 16.88], [7.067, 6.406, 20.706], [5.828, 0.621, 16.258], [7.855, 0.741, 16.36], [4.537, 2.912, 20.895], [4.536, 9.915, 20.903], [9.789, 6.416, 20.898], [1.765, 1.162, 22.654], [9.462, 4.668, 22.714], [5.305, 9.721, 18.05], [3.222, 9.885, 17.859], [8.317, 6.413, 22.291], [5.652, 1.165, 21.192], [9.46, 1.158, 22.709], [8.316, 2.914, 22.296], [9.875, 10.332, 12.807], [1.812, 2.916, 20.701], [6.62, 2.892, 18.414], [5.054, 2.326, 15.68], [7.068, 2.913, 20.71], [6.896, 0.648, 12.954], [9.788, 2.916, 20.906], [2.939, 6.853, 17.295], [7.2, 8.024, 16.188], [9.782, 9.913, 20.893], [7.021, 8.162, 22.66], [1.617, 6.259, 18.667], [1.812, 9.91, 20.7], [1.816, 6.412, 20.701], [9.989, 2.973, 18.431], [10.297, 9.672, 14.759], [4.206, 1.167, 22.713], [8.762, 1.439, 12.813], [3.064, 6.412, 22.289], [3.09, 1.713, 15.536], [4.29, 5.337, 17.415], [1.327, 9.973, 18.353], [8.242, 4.28, 18.47], [0.77, 8.134, 19.019], [5.293, 8.555, 16.403], [0.403, 4.667, 21.186], [0.42, 3.052, 16.818], [1.769, 8.164, 22.658], [3.276, 4.653, 15.69], [5.72, 1.15, 19.05], [8.316, 9.912, 22.29], [7.018, 1.167, 22.668], [7.317, 6.096, 18.626], [8.442, 7.201, 17.518], [4.209, 4.658, 22.708], [0.402, 8.166, 21.183], [5.65, 8.164, 21.189], [4.691, 3.176, 17.404], [8.382, 1.635, 18.166], [5.736, 4.712, 19.076], [4.237, 6.441, 14.017], [0.505, 1.213, 19.069], [4.507, 2.592, 11.65], [2.16, 3.166, 16.303], [9.436, 4.856, 14.882], [7.334, 7.01, 12.331], [0.126, 3.5, 10.817], [4.807, 5.901, 10.261], [3.419, 8.393, 16.294], [3.018, 4.825, 18.829], [9.202, 1.313, 14.843], [10.16, 6.36, 11.092], [6.072, 3.711, 12.605], [7.232, 4.667, 15.517], [8.194, 10.281, 19.199], [3.243, 3.084, 19.363], [9.979, 8.828, 11.663], [7.762, 3.449, 13.266], [0.218, 10.005, 16.725], [5.764, 8.024, 19.071], [10.232, 2.852, 15.206]]}, "run_times": ["melt and quench of 2 cells with the learned potential PET-MAD, 64 runs (162 atoms): 2,382 to 5,534 s each on 4 vCPUs (AMD EPYC, Intel Xeon).", "r²SCAN relaxation, 125 runs (162 atoms): 84 to 815 s each on 16 vCPUs (AMD EPYC, Intel Xeon).", "HSE06 single point, 4 runs (162 atoms): 413 to 590 s each on 16 vCPUs (AMD EPYC)."]}